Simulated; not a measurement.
{"formula": "Sr4AsPBr2", "space_group": "P2/m", "property": "relaxed structure and formation energy", "method": {"name": "r²SCAN+rVV10", "program": "dft"}, "notes": ["A learned potential took the relaxation's first steps, and DFT finished it. No distortion of lower symmetry was looked for, except any that an order of spins or orbitals brings, so the crystal may be unstable against one.", "The hull is built from a list of measured and predicted phases of these elements, in the same method. Most of those were relaxed by a learned potential and then loosely by DFT, which in a few left the potential's cell as it was.", "A label such as Sr1 counts that element's sites, in the structure's order.", "Our list of phases has no other structure of this formula, so none was compared.", "The gap in r²SCAN+rVV10 is typically 20 to 30% too narrow, by our tests."], "values": {"formation_energy_eV_per_atom": -1.838, "energy_above_hull_meV_per_atom": 1, "cohesive_energy_eV_per_atom": 4.01, "band_gap_eV": 1.66, "gap_is_direct": true, "least_direct_gap_eV": 1.66, "density_g_per_cm3": 4.01, "volume_Å3_per_atom": 31.93, "magnetic_order": "none", "dimensions_of_bonding": 3, "is_polar": false, "nearest_neighbours_Å": {"Sr–P": 3.0, "Sr–As": 3.04, "Sr–Br": 3.32}, "neighbours": {"Sr1": "2 P at 3.01 Å, 1 As at 3.04 Å and 3 Br (1 at 3.32 and 2 at 3.35 Å) [SrP₂AsBr₃ octahedron, angles 84 to 96°]", "Sr2": "1 P at 3.00 Å, 2 As at 3.04 Å and 3 Br (2 at 3.32 and 1 at 3.36 Å) [SrPAs₂Br₃ octahedron, angles 84 to 96°]", "As": "6 Sr at 3.04 Å", "P": "6 Sr (2 at 3.00 and 4 at 3.01 Å)", "Br1": "6 Sr (4 at 3.35 and 2 at 3.36 Å)", "Br2": "6 Sr at 3.32 Å"}, "lowest_mixture_of_other_formulas": [{"formula": "Sr2AsBr", "space_group": "R-3m", "share_of_atoms": 0.5, "formation_energy_eV_per_atom": -1.848, "structure_is_from": "Alexandria"}, {"formula": "Sr2PBr", "space_group": "R-3m", "share_of_atoms": 0.5, "formation_energy_eV_per_atom": -1.83, "structure_is_from": "Alexandria"}], "energy_above_that_mixture_meV_per_atom": 1}, "structure": {"cell": {"a": 7.774, "b": 4.487, "c": 7.767, "beta": 109.49}, "sites": [["Sr", "2m", 0.266, 0, 0.7881], ["Sr", "2n", 0.2412, 0.5, 0.2132], ["As", "1a", 0, 0, 0], ["P", "1e", 0.5, 0.5, 0], ["Br", "1f", 0, 0.5, 0.5], ["Br", "1g", 0.5, 0, 0.5]], "relaxed_in": "r²SCAN+rVV10", "before_relaxation": {"source": "a calculated one from the Alexandria database", "space_group": "P2/m", "cell": {"a": 7.851, "b": 4.512, "c": 7.935, "beta": 109.19}, "sites": [["Sr", "2m", 0.2682, 0, 0.7921], ["Sr", "2n", 0.2419, 0.5, 0.2101], ["As", "1a", 0, 0, 0], ["P", "1e", 0.5, 0.5, 0], ["Br", "1f", 0, 0.5, 0.5], ["Br", "1g", 0.5, 0, 0.5]]}}, "notes_on_the_results": {"notes": ["Through its 1 As, 2 P and 3 Br, Sr1 shares edges with 12 Sr, and corners with 6 Sr (Sr–P/As/Br–Sr 180°). Through its 2 As, 1 P and 3 Br, Sr2 shares edges with 12 Sr, and corners with 6 Sr (Sr–P/As/Br–Sr 180°).", "The formation energy is relative to fcc Sr (ferromagnetic in r²SCAN+rVV10, unlike the real metal; the moments lower that metal by about 8 meV per Sr atom), grey As, black P (measured enthalpies usually start from red P or else from white P, which lies higher) and solid Br₂.", "No moments survive from a start with parallel spins.", "The band gap is direct, at Γ. The conduction bands are as low at the zone-boundary point k = (0.5, 0.5, −0.5), to within 0.01 eV. Here k is in the reciprocal axes of the conventional cell."], "on_the_method": {"known_error": "On compounds with a large volume per atom in our tests, it missed measured formation enthalpies by 0.06 eV per atom and volumes by 1.7% on average. Its competing phases and elements may have used any of our builds. Put on one zero, their energies agreed within 0.13 meV per atom in nine of ten, but about one magnetic run in fifty ended in another state."}}, "run_times": {"relaxation_and_ground_state": ["The learned potential PET-MAD, first guess at the structure, which DFT may not use (8 atoms): 8 s on 4 vCPUs (Intel Xeon).", "r²SCAN+rVV10 single point, 2 runs (8 atoms): 8 s (36 k-points, spin-polarised) and 10 s (144 k-points) on 4 vCPUs (AMD EPYC).", "r²SCAN+rVV10 relaxation (8 atoms, 36 k-points, 5 steps): 13 s on 4 vCPUs (AMD EPYC).", "r²SCAN+rVV10 single point with band energies (8 atoms, 36 k-points, bands at 94 k-points): 9 s on 16 vCPUs (Intel Xeon).", "r²SCAN+rVV10 single point with band energies (8 atoms, 36 k-points, bands at 34 k-points): 7 s on 4 vCPUs (AMD EPYC).", "Together these used 5.5 vCPU-minutes."]}}